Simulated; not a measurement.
{"formula": "NaBa3TaO6", "space_group": "R-3c", "property": "point defect", "of": {"defect": "Na on Ta's site"}, "method": {"name": "HSE06 supercell at one k-point, with the atoms held where r²SCAN left them after a search in PBEsol, and corrected for its size", "program": "VASP 6.6.1, with our DFT code for the band gap and the permittivities, and pydefect 0.10.1 for the correction", "known_error": "This sort of defect wasn't checked systematically, but donors' levels deeper than 0.1 eV were 0.3 eV from measured ones on average, and anion vacancies' 0.5 eV; it binds localised holes less deeply than our study in r²SCAN, by up to 2 eV in the widest gaps."}, "notes": ["Charges from +2 to −4 were calculated, in a supercell of 66 atoms whose images lie 10.3 Å apart. There, at one mean-value k-point, away from Γ, VASP relaxed 31 defect structures with PBEsol, and then, with r²SCAN, the best at each charge that the defect held. A relaxation stops, often at its first step in the second functional, once it is predicted to gain under 4 meV more in the first or 8 meV in the second, and that gain is counted. One that runs out of steps may have up to 50 meV left. The size correction (after Kumagai and Oba) uses a static permittivity of 15 to 22 by axis.", "VASP then ran HSE06 on six of the defect's structures and on the perfect cell, with the atoms held. Those are the states that were stable in r²SCAN or might become so, and the hybrid hasn't tested any other charge. The valence-band top is the perfect cell's highest level, moved by r²SCAN's step from its k-point to the true top, and the gap of 4.9 eV is HSE06's by our DFT code. These values leave out spin–orbit coupling, which hardly changes the ground state's gap.", "The remaining notes are on the crystal's structure and ground state.", "In a wide-gap oxide of Ti, V, Nb, Ta, Mo or W, the gap in r²SCAN is typically 0 to 15% below the measured edge of absorption, by our tests."], "caution": "Some of these results are doubtful; see the notes after them.", "values": {"stable_charges": null, "transition_levels": null}, "structure": {"cell": {"a": 10.296, "c": 11.936}, "sites": [["Na", "6a", 0, 0, 0.25], ["Ba", "18e", 0.3513, 0, 0.25], ["Ta", "6b", 0, 0, 0], ["O", "36f", 0.0202, 0.1683, 0.4021]], "relaxed_in": "r²SCAN", "starting_structure": "a calculated one from the Materials Project"}, "ground_state": {"method": "r²SCAN", "program": "our DFT code", "energy_above_hull_meV_per_atom": 0, "magnetic_order": "none"}, "notes_on_the_results": {"notes": ["Its levels in HSE06 aren't settled, since not every run finished soundly.", "Counting from the valence-band top, the study from r²SCAN's energies, in the same gap, has (0/−1) at 1.00 eV; (−1/−2) at 1.57 eV; (−2/−3) unsettled at 1.82 eV; (−3/−4) at 2.14 eV. That study's energy at a charge of −3 isn't plain r²SCAN's, whose self-interaction tends to spread a carrier. The trapped hole's energy is taken from its orbital, as calculated in the same structure without that carrier.", "These further numbers aren't settled. By HSE06's own states, at 0, −1, −2, −3 and −4, (0/−1) lies 0.66 eV above the valence-band top, (−1/−2) lies 1.37 eV above the valence-band top, the metastable (−3/−4) lies 1.86 eV above the valence-band top and (−2/−4) lies 2.07 eV above the valence-band top."]}, "run_times": {"this_property": ["Our DFT code, r²SCAN single point (22 atoms, 32 k-points): 14 s on 4 vCPUs (Intel Xeon).", "Our DFT code, HSE06 single point with band energies (22 atoms, 3×3×3 k-mesh, bands at 1 k-point): 92 s on 16 vCPUs (Intel Xeon).", "Our DFT code, r²SCAN single point with band energies (22 atoms, 54 k-points, bands at 4 k-points): 16 s on 4 vCPUs (Intel Xeon).", "Our DFT code, r²SCAN DFPT Γ-point phonons, permittivity and Born charges with their ground state (22 atoms, 32 k-points, further k-points of its own for the field's response): 48 s on 16 vCPUs (AMD EPYC).", "pydefect, finite-size charge corrections, 42 runs: 2 to 5 s each on 4 vCPUs, summing to 1.9 min.", "Its runs, timed or not, include those on the perfect crystal, and the semilocal search for the defect's structures."]}}